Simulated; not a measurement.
{"formula": "Rb2NpI6", "space_group": "R-3", "property": "relaxed structure and formation energy", "method": {"name": "r²SCAN+rVV10", "program": "dft", "known_error": "On compounds of Pa to Cm in our tests, with or without rVV10, it missed over 50 measured formation enthalpies by 0.07 to 0.08 eV per atom and 147 volumes by 2.2% on average."}, "notes": ["The values with spin–orbit coupling rest on a further run, with no atom moved and the spins started along c. All the others leave it out. With Pa to Cm we haven't tested the coupling's effect on the formation energy against measurement, and it can differ much between functionals and between programs.", "The hull is built from a list of measured and predicted phases of these elements, in the same method. Most of those were relaxed by a learned potential and then loosely by DFT, which in a few left the potential's cell as it was.", "In our tests the cohesive energies of Th to Cm missed by up to 1 eV per atom.", "The formation energy is relative to bcc Rb, α-Np and solid I₂.", "A partly filled 5f shell has several states in r²SCAN, and a calculation can end in one that is up to 0.1 eV per atom above the lowest, with another gap and another ranking of the magnetic orders.", "The moments on neptunium are the spins alone, without the orbital moment, which opposes the spin and is usually as large or larger. The real moments on neptunium, and their order, may be quite different, or they may vanish.", "Neptunium has no stable isotope, so this crystal is radioactive.", "Its gap is called direct or indirect in the zone of the magnetic cell, which is twice as large as the crystal's primitive cell and folds its bands. r²SCAN puts the filled 5f levels of neptunium too high and the empty ones too low, so the real gap may be much wider than r²SCAN's, as it was by 1.5 to 2 eV in our tests of three dioxides.", "With spin–orbit coupling a gap in r²SCAN+rVV10 is usually too narrow, so it needn't be nearer the real one than the gap without.", "r²SCAN+rVV10 can choose the wrong magnetic order, or give one to a crystal that really has none."], "caution": "Some of these results are doubtful; see the notes after them.", "values": {"formation_energy_eV_per_atom": -1.435, "energy_above_hull_meV_per_atom": 9, "cohesive_energy_eV_per_atom": 3.13, "band_gap_eV": 1.44, "gap_is_direct": false, "least_direct_gap_eV": 1.45, "density_g_per_cm3": 4.86, "volume_Å3_per_atom": 44.36, "magnetic_order": "antiferromagnetic", "kind_of_order_is_decided_in_this_method": true, "net_moment_μB_per_formula_unit": 0.0, "formation_energy_with_spin_orbit_eV_per_atom": -1.421, "band_gap_with_spin_orbit_eV": 1.27, "dimensions_of_bonding": 3, "is_polar": false, "nearest_neighbours_Å": {"Np–I": 2.99, "Rb–I": 3.7}, "neighbours": {"Rb": "9 I (3 at 3.70, 3 at 4.07 and 3 at 4.17 Å) [3 more I at 4.66 Å]", "Np": "6 I at 2.99 Å [NpI₆ octahedron]", "I": "1 Np at 2.99 Å and 3 Rb (1 at 3.70, 1 at 4.07 and 1 at 4.17 Å)"}, "lowest_mixture_of_other_formulas": [{"formula": "Rb2NpI5", "space_group": "Pnma", "share_of_atoms": 0.889, "formation_energy_eV_per_atom": -1.606, "structure_is_from": "Alexandria"}, {"formula": "I2", "share_of_atoms": 0.111}], "energy_above_that_mixture_meV_per_atom": -7}, "structure": {"cell": {"a": 8.354, "c": 19.817}, "sites": [["Rb", "6c", 0, 0, 0.2553], ["Np", "3a", 0, 0, 0], ["I", "18f", 0.1087, 0.3336, 0.0855]], "relaxed_in": "r²SCAN+rVV10", "before_relaxation": {"source": "a calculated one, made by putting other elements into a structure from the Materials Project or the Crystallography Open Database and relaxing it with the learned potential PET-OMat", "space_group": "R-3", "cell": {"a": 8.977, "c": 22.984}, "sites": [["Rb", "6c", 0, 0, 0.3299], ["Np", "3a", 0, 0, 0], ["I", "18f", 0.0067, 0.2765, 0.0766]]}}, "notes_on_the_results": {"notes": ["DFT reaches this structure both by itself and after a learned potential has taken the relaxation's first steps. No distortion of lower symmetry was looked for, except any that an order of spins or orbitals brings, so the crystal may be unstable against one.", "The crystal's relaxation moved far from the starting structure.", "The crystal's strongest bonds, judged by their lengths, formed layers before its relaxation, and now form a three-dimensional network. A bond that joins them, Rb–I, has shortened from 6.32 to 4.17 Å.", "The crystal lies 9 meV per atom above another structure of this formula, one from Alexandria in space group P2_1/c. That structure has a formation energy of −1.444 eV per atom and 44.4 Å³ per atom, and is listed with 18 atoms in its primitive cell. On its own mesh of k-points, that structure's gap is 1.5 eV in r²SCAN+rVV10 (a full calculation may find another magnetic order, and a gap that differs by about 1 eV).", "Its band edges weren't searched for again with spin–orbit coupling, so its gap with that may be too wide."]}, "run_times": {"relaxation_and_ground_state": ["r²SCAN+rVV10 single point, 4 runs (9 atoms, spin-polarised): from 35 s (16 k-points, light settings) to 2.0 min (16 k-points) on 4 vCPUs (AMD EPYC), summing to 4.5 min.", "r²SCAN+rVV10 single point, 8 runs (spin-polarised, light settings): from 17 s (9 atoms, 50 k-points) to 2.4 min (18 atoms, 16 k-points) on 16 vCPUs (AMD EPYC), summing to 8.1 min.", "r²SCAN+rVV10 relaxation, 7 runs (spin-polarised): from 33 s (9 atoms, 16 k-points, 2 steps) to 12 min (18 atoms, 64 k-points, 2 steps) on 16 vCPUs (AMD EPYC), summing to 30 min.", "r²SCAN+rVV10 single point with band energies, 3 runs (18 atoms, spin-polarised): from 4.8 min (8 k-points, bands at 12 k-points) to 7.6 min (64 k-points, bands at 82 k-points) on 16 vCPUs (AMD EPYC), summing to 19 min.", "r²SCAN+rVV10+SOC single point with band energies (18 atoms, 8 k-points, bands at 12 k-points): 8.7 min on 16 vCPUs (AMD EPYC).", "Together these used 18 vCPU-hours."]}}